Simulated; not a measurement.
{"material": "amorphous SiO₂/largely crystalline HfO₂ with an oxide layer of 50% Mg and 50% W", "family": "dipole layers between amorphous silica and largely crystalline hafnia", "design": {"dopant": "Mg", "codopant": "W", "share": 50}, "added_cations_1e14_per_cm2": {"Mg": 3.63, "W": 3.63}, "method": "Learned potentials made this structure. NEP89 quenched the two films, and PET-MAD relaxed them, and then, with every mass set to 25 u, melted the middle of the stack at 5000 K, held it at 3200 K for 4.5 ps, cooled it to 1400 K in 9 ps and then to 100 K, and relaxed it. r²SCAN at 500 eV (PAW, Γ point, dipole correction) then relaxed it for up to 12 steps, towards 0.12 eV/Å. Atoms tagged 0 stayed where the potentials put them, and those tagged 2 moved as one body. The undoped stacks' and crystalline oxides' values were calculated beforehand in the DFT code, with the same PAW files. A threshold shift is the vacuum step of a blank, which is the same stack with a layer of HfO₂, less this stack's.", "check_against_measurements": "This method missed its check: for six elements, differences between mean shifts were 0.32 V off, where 0.25 was allowed and predicting no change gives 0.44. That supports a large change's direction, and not its size. The other quantities are unchecked. No measured shift was compared for W.", "limits": "There is no silicon channel, gate metal or fixed charge, and the layer was put at the interface by hand. The potentials have no explicit long-range electrostatics. PET-MAD's energies favour large dipoles more than r²SCAN's do, so it probably exaggerates differences between layers. The slab's free faces can set its gap. The melt's height is fixed by an assumed volume for each oxide, which the added thickness mostly repeats.", "note": "This is one small glass. Its step scatters from glass to glass by 0.6 to 1.2 V, depending on the layer, so only the mean of many is a prediction. A state's shares are as the DFT code divides it among the atoms, and another division would give other shares.", "zero_of_the_shifts": "The blank only adds HfO₂ to HfO₂, which should shift nothing, yet its vacuum step lies 0.26 ± 0.05 V from that of the stack with no layer, for an unknown cause. So the zero of these shifts is unsure by about that much, and those from the blank were mostly more negative than the measured ones. This layer's mean shift is negative from the blank and positive from the stack with no layer, so the calculation doesn't show which way it moves a threshold.", "threshold_shift_of_all_cells_V": {"mean": -0.218, "standard_error": 0.084, "cells": 128, "mean_from_the_stack_with_no_layer": 0.047}, "r2SCAN": {"vacuum_step_hafnia_less_silica_eV": -2.257, "slab_gap_eV": 3.693, "highest_filled_state_shares": {"O": 0.94, "Si": 0.04, "Hf": 0.0, "W": 0.0, "Mg": 0.01}, "lowest_empty_state_shares": {"O": 0.38, "Si": 0.0, "Hf": 0.05, "W": 0.55, "Mg": 0.02}, "threshold_shift_V": 1.523, "largest_force_left_eV_per_angstrom": 0.069, "dopants": {"Mg": {"effective_coordination_number": 4.12, "oxygen_bond_angstrom": 1.981, "share_of_its_oxygens_on_Si": 0.23, "share_of_its_oxygens_on_Hf": 0.31}, "W": {"effective_coordination_number": 3.94, "oxygen_bond_angstrom": 1.786, "share_of_its_oxygens_on_Si": 0.06, "share_of_its_oxygens_on_Hf": 0.44}}, "Si_O_Si_bridges": 46, "oxygens_on_one_Si": 4, "O_O_bonds": 0}, "structure_from_the_learned_potentials": {"cell_angstrom": [10.5, 10.5, 30.0], "elements": "O O Si O O O O O O O Si O O O Si Si O O Si Si O O Si Si O O Si O Si Si O Si Si Si Si Si O Si Si O Si O Si O O O O O Si O O O O O O Si O O O O O O O Si O O Si O O O O O O Hf Hf Hf O O O Hf O O O O O Hf O O O Hf Hf Hf O O O Hf O O O O O Hf O O O O O O O Hf O O O O Hf O Hf O O Hf Hf O O O Hf O O O O O Hf O Hf Hf Hf Hf O Hf O O O Hf O Hf O W Mg O W Mg Mg O O O O O Mg O O O O O W O O O W O", "tags": "101000101101001011110110100000111000111111111010111100001000001000010111221122212111221111121222212112122121221211111212211122222221111211122221111111111111111111111111", "positions_angstrom": [[8.552, 8.925, 10.305], [10.096, 2.97, 6.391], [1.123, 9.923, 11.654], [10.276, 7.886, 8.514], [8.275, 9.634, 7.87], [0.673, 5.413, 7.632], [8.53, 4.93, 10.653], [6.567, 9.819, 5.726], [1.139, 6.326, 10.083], [2.855, 2.342, 11.357], [7.968, 6.648, 6.74], [5.909, 6.539, 13.358], [10.433, 0.871, 7.935], [6.603, 4.826, 8.732], [6.337, 7.482, 12.177], [10.237, 1.318, 6.38], [8.47, 2.034, 14.073], [0.975, 0.889, 12.361], [7.89, 1.688, 12.514], [2.431, 5.683, 10.817], [8.426, 7.992, 5.884], [6.395, 4.11, 14.329], [5.778, 3.638, 12.875], [3.906, 7.888, 8.29], [3.586, 6.787, 11.021], [9.047, 0.356, 5.756], [1.273, 0.52, 8.766], [5.052, 3.951, 6.91], [8.095, 9.594, 6.258], [8.754, 8.41, 8.822], [6.115, 4.311, 11.423], [3.803, 8.388, 11.165], [3.019, 2.829, 9.82], [2.573, 0.771, 6.226], [4.541, 2.48, 7.361], [5.128, 10.182, 6.391], [2.538, 9.156, 11.861], [1.413, 2.441, 12.135], [8.741, 9.19, 11.882], [7.805, 8.111, 12.629], [6.936, 5.204, 10.33], [5.199, 8.645, 11.936], [2.763, 4.421, 13.512], [2.926, 4.451, 9.876], [2.087, 5.306, 12.333], [2.347, 10.496, 7.662], [6.089, 6.371, 16.178], [4.578, 6.407, 8.141], [9.429, 3.58, 10.44], [0.362, 3.338, 11.21], [6.585, 6.737, 10.728], [8.55, 2.417, 11.212], [7.896, 7.128, 8.309], [5.435, 1.147, 7.073], [3.135, 2.264, 6.565], [9.962, 4.317, 7.353], [8.16, 0.127, 12.316], [4.354, 2.448, 8.967], [2.32, 7.533, 8.051], [6.473, 6.124, 6.382], [8.878, 5.3, 6.63], [1.109, 0.936, 5.545], [3.986, 8.81, 9.622], [0.96, 6.769, 8.526], [9.624, 3.639, 8.8], [4.681, 8.892, 7.276], [5.628, 5.337, 7.533], [1.787, 2.029, 9.138], [3.78, 10.468, 5.467], [10.34, 9.08, 12.192], [1.665, 3.195, 13.553], [0.986, 10.112, 10.039], [5.789, 5.633, 22.523], [7.044, 2.131, 24.104], [9.063, 3.907, 18.774], [5.994, 1.903, 20.302], [8.512, 5.635, 22.709], [5.79, 2.132, 22.522], [5.752, 0.382, 24.479], [3.244, 7.39, 19.164], [5.75, 7.388, 24.478], [1.884, 0.362, 20.655], [2.48, 2.196, 18.976], [3.351, 1.393, 14.782], [0.497, 3.884, 24.47], [9.628, 7.384, 22.997], [8.724, 6.975, 17.126], [9.893, 7.395, 20.885], [7.622, 5.297, 19.346], [3.305, 0.287, 19.175], [8.841, 0.606, 19.073], [7.046, 9.13, 24.104], [6.845, 8.159, 18.449], [3.264, 2.134, 22.718], [5.792, 9.128, 22.521], [9.626, 3.883, 22.996], [0.498, 0.383, 24.471], [7.209, 7.43, 20.769], [8.514, 9.132, 22.71], [5.012, 3.821, 20.586], [9.577, 9.161, 18.99], [4.376, 7.386, 23.008], [3.234, 0.253, 17.124], [8.193, 7.382, 24.527], [2.938, 3.884, 24.53], [4.593, 7.392, 20.87], [5.75, 3.886, 24.479], [2.278, 5.603, 18.812], [8.191, 3.884, 24.523], [1.789, 9.132, 24.104], [9.948, 3.903, 20.736], [0.496, 7.383, 24.471], [5.811, 9.132, 15.988], [0.913, 6.84, 16.152], [6.006, 5.748, 20.421], [4.959, 1.657, 18.678], [0.97, 2.214, 20.425], [0.54, 5.628, 22.514], [10.172, 4.25, 16.968], [1.79, 5.631, 24.103], [7.045, 5.634, 24.104], [1.889, 7.377, 20.692], [4.659, 0.288, 20.866], [7.72, 2.464, 19.468], [9.627, 0.384, 22.998], [3.262, 9.136, 22.718], [2.937, 0.384, 24.533], [3.262, 5.635, 22.717], [0.536, 2.131, 22.516], [8.193, 0.382, 24.526], [4.378, 0.384, 23.01], [9.884, 0.452, 20.842], [8.639, 7.26, 19.234], [0.671, 9.129, 20.394], [5.97, 9.007, 20.382], [4.378, 3.886, 23.007], [4.802, 5.882, 18.871], [3.535, 4.001, 18.932], [6.091, 1.587, 15.735], [0.539, 9.129, 22.516], [8.51, 2.133, 22.71], [1.791, 2.133, 24.102], [2.936, 7.384, 24.532], [0.897, 5.601, 20.444], [9.169, 5.736, 14.742], [2.362, 0.12, 15.5], [4.392, 1.859, 16.662], [6.332, 2.105, 12.642], [5.57, 7.859, 17.079], [7.24, 5.899, 14.525], [4.846, 4.802, 15.59], [7.798, 3.508, 16.853], [10.199, 2.12, 18.817], [0.71, 0.588, 15.644], [3.741, 7.49, 17.016], [7.16, 0.105, 20.116], [2.629, 7.175, 15.373], [4.129, 3.749, 17.069], [10.094, 5.795, 18.901], [3.08, 5.351, 14.788], [2.066, 3.939, 20.703], [8.429, 0.862, 16.954], [9.933, 5.921, 16.326], [4.627, 9.046, 18.838], [2.049, 9.085, 18.881], [2.534, 8.996, 14.758], [7.75, 2.068, 15.82], [4.193, 3.768, 13.119]]}, "structure_after_r2SCAN": {"cell_angstrom": [10.5, 10.5, 30.0], "elements": "O O Si O O O O O O O Si O O O Si Si O O Si Si O O Si Si O O Si O Si Si O Si Si Si Si Si O Si Si O Si O Si O O O O O Si O O O O O O Si O O O O O O O Si O O Si O O O O O O Hf Hf Hf O O O Hf O O O O O Hf O O O Hf Hf Hf O O O Hf O O O O O Hf O O O O O O O Hf O O O O Hf O Hf O O Hf Hf O O O Hf O O O O O Hf O Hf Hf Hf Hf O Hf O O O Hf O Hf O W Mg O W Mg Mg O O O O O Mg O O O O O W O O O W O", "tags": "101000101101001011110110100000111000111111111010111100001000001000010111221122212111221111121222212112122121221211111212211122222221111211122221111111111111111111111111", "positions_angstrom": [[8.527, 8.841, 10.315], [10.096, 2.97, 6.391], [1.118, 9.834, 11.595], [10.276, 7.886, 8.514], [8.275, 9.634, 7.87], [0.673, 5.413, 7.632], [8.508, 4.822, 10.707], [6.567, 9.819, 5.726], [1.144, 6.302, 10.089], [2.819, 2.242, 11.314], [7.968, 6.648, 6.74], [5.934, 6.39, 13.351], [10.433, 0.871, 7.935], [6.603, 4.826, 8.732], [6.348, 7.373, 12.199], [10.237, 1.318, 6.38], [8.612, 1.906, 13.879], [0.914, 0.786, 12.303], [7.953, 1.527, 12.365], [2.425, 5.638, 10.828], [8.426, 7.992, 5.884], [6.477, 3.872, 14.16], [5.814, 3.409, 12.737], [3.906, 7.888, 8.29], [3.56, 6.754, 11.062], [9.047, 0.356, 5.756], [1.273, 0.52, 8.766], [5.052, 3.951, 6.91], [8.095, 9.594, 6.258], [8.754, 8.41, 8.822], [6.085, 4.17, 11.328], [3.834, 8.345, 11.182], [3.008, 2.8, 9.805], [2.573, 0.771, 6.226], [4.541, 2.48, 7.361], [5.128, 10.182, 6.391], [2.571, 9.159, 11.819], [1.381, 2.327, 12.097], [8.778, 9.026, 11.882], [7.848, 7.953, 12.644], [6.932, 5.127, 10.322], [5.224, 8.551, 11.98], [2.839, 4.184, 13.444], [2.921, 4.418, 9.879], [2.148, 5.156, 12.336], [2.347, 10.496, 7.662], [6.275, 5.986, 16.037], [4.578, 6.407, 8.141], [9.425, 3.499, 10.416], [0.333, 3.27, 11.231], [6.582, 6.649, 10.743], [8.577, 2.242, 11.05], [7.896, 7.128, 8.309], [5.435, 1.147, 7.073], [3.135, 2.264, 6.565], [9.962, 4.317, 7.353], [8.212, -0.036, 12.291], [4.354, 2.448, 8.967], [2.32, 7.533, 8.051], [6.473, 6.124, 6.382], [8.878, 5.3, 6.63], [1.109, 0.936, 5.545], [4.038, 8.764, 9.643], [0.96, 6.769, 8.526], [9.624, 3.639, 8.8], [4.681, 8.892, 7.276], [5.628, 5.337, 7.533], [1.763, 2.035, 9.115], [3.78, 10.468, 5.467], [10.385, 8.92, 12.14], [1.69, 3.019, 13.536], [0.982, 10.056, 9.994], [5.988, 5.113, 22.23], [7.243, 1.611, 23.812], [9.229, 3.398, 18.481], [6.181, 1.384, 19.997], [8.712, 5.115, 22.417], [5.989, 1.612, 22.229], [5.951, -0.138, 24.186], [3.418, 6.888, 18.898], [5.95, 6.868, 24.186], [2.067, -0.145, 20.369], [2.683, 1.702, 18.725], [3.501, 1.016, 14.51], [0.696, 3.364, 24.178], [9.828, 6.863, 22.704], [8.846, 6.435, 16.858], [10.075, 6.871, 20.591], [7.811, 4.785, 19.105], [3.486, -0.206, 18.891], [9.024, 0.101, 18.785], [7.246, 8.61, 23.812], [7.052, 7.753, 18.186], [3.464, 1.614, 22.426], [5.992, 8.608, 22.228], [9.826, 3.363, 22.704], [0.697, -0.137, 24.179], [7.388, 6.92, 20.476], [8.713, 8.612, 22.418], [5.194, 3.304, 20.299], [9.769, 8.652, 18.703], [4.576, 6.866, 22.716], [3.345, -0.182, 16.844], [8.393, 6.862, 24.234], [3.138, 3.364, 24.238], [4.778, 6.899, 20.584], [5.95, 3.366, 24.187], [2.446, 5.119, 18.531], [8.391, 3.363, 24.23], [1.988, 8.612, 23.811], [10.134, 3.394, 20.455], [0.696, 6.863, 24.179], [5.988, 8.739, 15.711], [1.032, 6.379, 15.904], [6.188, 5.237, 20.134], [5.167, 1.11, 18.372], [1.154, 1.711, 20.137], [0.739, 5.107, 22.222], [10.296, 3.735, 16.642], [1.99, 5.111, 23.81], [7.245, 5.113, 23.811], [2.065, 6.877, 20.415], [4.846, -0.222, 20.579], [7.913, 1.948, 19.197], [9.827, -0.136, 22.706], [3.461, 8.616, 22.426], [3.137, -0.136, 24.241], [3.462, 5.115, 22.424], [0.736, 1.611, 22.224], [8.393, -0.138, 24.233], [4.577, -0.136, 22.717], [10.07, -0.058, 20.551], [8.812, 6.753, 18.945], [0.852, 8.626, 20.098], [6.166, 8.508, 20.099], [4.578, 3.366, 22.714], [4.972, 5.383, 18.604], [3.708, 3.524, 18.671], [6.28, 1.184, 15.435], [0.738, 8.609, 22.224], [8.709, 1.612, 22.417], [1.99, 1.613, 23.81], [3.136, 6.864, 24.239], [1.064, 5.102, 20.146], [9.302, 5.302, 14.435], [2.486, -0.243, 15.214], [4.575, 1.39, 16.36], [6.388, 1.898, 12.471], [5.729, 7.504, 16.844], [7.362, 5.623, 14.333], [4.99, 4.466, 15.462], [7.873, 3.106, 16.682], [10.388, 1.618, 18.535], [0.837, 0.238, 15.352], [3.908, 7.079, 16.773], [7.354, -0.397, 19.843], [2.745, 6.842, 15.183], [4.307, 3.254, 16.834], [10.267, 5.278, 18.599], [3.23, 5.036, 14.741], [2.243, 3.449, 20.42], [8.614, 0.444, 16.686], [10.068, 5.423, 16.024], [4.816, 8.559, 18.552], [2.234, 8.584, 18.602], [2.64, 8.62, 14.504], [7.92, 1.697, 15.609], [4.237, 3.492, 13.019]]}, "run_times": ["melt and quench of 2 cells with the learned potential PET-MAD, 64 runs (168 atoms): 2,163 to 6,279 s each on 4 vCPUs (AMD EPYC, Intel Xeon).", "r²SCAN relaxation, 128 runs (168 atoms): 108 to 1,215 s each on 16 vCPUs (AMD EPYC, Intel Xeon).", "HSE06 single point, 4 runs (168 atoms): 489 to 774 s each on 16 vCPUs (AMD EPYC)."]}